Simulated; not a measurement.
{"formula": "Zr2PbC", "space_group": "P6_3/mmc", "property": "relaxed structure and formation energy", "method": {"name": "r²SCAN", "program": "dft", "known_error": "On alloys and other crystals with few anions or none in our tests, it missed measured formation enthalpies by 0.05 eV per atom and volumes by 1.5% on average. Its competing phases and elements may have used one too. Put on one zero, their energies agreed within 0.13 meV per atom in nine of ten, but about one magnetic run in fifty ended in another state."}, "notes": ["A learned potential took the relaxation's first steps, and DFT finished it. No distortion of lower symmetry was looked for, except any that an order of spins or orbitals brings, so the crystal may be unstable against one.", "The values with spin–orbit coupling rest on a further run, with no atom moved. All the others leave it out.", "The hull is built from a list of measured and predicted phases of these elements, in the same method. Most of those were relaxed by a learned potential and then loosely by DFT, which in a few left the potential's cell as it was.", "In our tests the cohesive energies of 22 transition metals missed by 0.4 eV per atom on average, and a compound carries its elements' errors in proportion.", "Without spin–orbit coupling, which lowers free atoms of Tl, Pb, Bi and Po, the cohesive energy is too high.", "The states at the Fermi level are averaged over about 0.1 eV.", "The formation energy is relative to ω-Zr (lower in r²SCAN than its usual form), fcc Pb and graphite.", "Our list of phases has no other structure of this formula, so none was compared."], "values": {"formation_energy_eV_per_atom": -0.795, "energy_above_hull_meV_per_atom": 0, "cohesive_energy_eV_per_atom": 6.25, "band_gap_eV": 0.0, "states_at_fermi_level_per_eV_per_atom": 0.41, "unenhanced_sommerfeld_coefficient_mJ_per_K2_per_mol_of_atoms": 0.97, "density_g_per_cm3": 8.93, "volume_Å3_per_atom": 18.68, "magnetic_order": "none", "formation_energy_with_spin_orbit_eV_per_atom": -0.801, "band_gap_with_spin_orbit_eV": 0.0, "states_at_fermi_level_with_spin_orbit_per_eV_per_atom": 0.41, "dimensions_of_bonding": 3, "is_polar": false, "nearest_neighbours_Å": {"Zr–C": 2.32, "Zr–Pb": 3.18}, "neighbours": {"Zr": "3 C at 2.32 Å, 9 Zr (3 at 3.14 and 6 at 3.41 Å) and 3 Pb at 3.18 Å", "Pb": "6 Zr at 3.18 Å and 6 Pb at 3.41 Å [anticuboctahedron]", "C": "6 Zr at 2.32 Å [CZr₆ octahedron, angles 85 to 95°]"}, "lowest_mixture_of_other_formulas": [{"formula": "Zr3PbC2", "space_group": "P6_3/mmc", "share_of_atoms": 0.75, "formation_energy_eV_per_atom": -0.896, "structure_is_from": "OQMD"}, {"formula": "Zr5Pb4", "space_group": "P6_3/mcm", "share_of_atoms": 0.225, "formation_energy_eV_per_atom": -0.385, "structure_is_by_analogy": true}, {"formula": "Pb", "share_of_atoms": 0.025}], "energy_above_that_mixture_meV_per_atom": -37}, "measured": ["Measured: density 9.2 g/cm³ (M2AX (211 MAX phase), theoretical density from lattice parameters)."], "structure": {"cell": {"a": 3.407, "c": 14.862}, "sites": [["Zr", "4f", "1/3", "2/3", 0.5821], ["Pb", "2c", "1/3", "2/3", 0.25], ["C", "2a", 0, 0, 0]], "relaxed_in": "r²SCAN", "before_relaxation": {"source": "a calculated one from the Materials Project", "space_group": "P6_3/mmc", "cell": {"a": 3.409, "c": 14.844}, "sites": [["Zr", "4f", "1/3", "2/3", 0.5824], ["Pb", "2c", "1/3", "2/3", 0.25], ["C", "2a", 0, 0, 0]]}}, "notes_on_the_results": {"notes": ["Through its 3 C, Zr shares edges with 3 Zr, and corners with 9 Zr (Zr–C–Zr 95 to 180°). That count leaves out Pb.", "The relaxed crystal is itself among the listed phases, one from the Materials Project, and the Materials Project or the COD lists a sample in its space group.", "No lower state came from starting with parallel spins."]}, "run_times": {"relaxation_and_ground_state": ["r²SCAN single point, 5 runs (8 atoms): from 5 s (300 k-points, light settings) to 12 s (900 k-points) on 4 vCPUs, summing to 37 s.", "r²SCAN relaxation, 2 runs (8 atoms, 5 steps): 9 s (363 k-points) and 24 s (900 k-points) on 4 vCPUs (Intel Xeon).", "r²SCAN single point with band energies (8 atoms, 432 k-points, bands at 144 k-points): 11 s on 4 vCPUs (AMD EPYC).", "r²SCAN single point with density of states (8 atoms, 162 k-points, 1,296-point k-mesh for the density of states): 12 s on 4 vCPUs (Intel Xeon 6975P-C).", "r²SCAN+SOC single point with density of states (8 atoms, 162 k-points, 1,296-point k-mesh for the density of states): 30 s on 4 vCPUs (Intel Xeon 6975P-C).", "Together these used 8.2 vCPU-minutes."]}}